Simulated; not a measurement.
{"formula": "HfTe2", "space_group": "P-3m1", "property": "relaxed structure and ground state", "method": {"name": "r²SCANh", "program": "dft", "in_general": "The crystal is relaxed with density functional theory in a plane-wave PAW code, using r²SCANh, a hybrid of r²SCAN with a tenth of exact exchange, with spin. DFT starts from a learned potential's guess (PET-MAD or PET-OMat) where that lies near the starting structure, and from the starting structure too where the guess goes far. A few collinear magnetic orders are tried wherever a moment survives, and the relaxation keeps the starting symmetry unless such an order lowers it. All this is at 0 K, for perfectly ordered crystals, without zero-point energy, spin–orbit coupling, a Hubbard U or long-range dispersion forces. Here r²SCAN relaxes each crystal first and searches its magnetic orders. r²SCANh then relaxes it again on a coarser k-mesh, and its energy is corrected to the usual mesh by the change that r²SCAN shows between the two. That leaves an error of about 2 meV per atom in an insulator, and up to 20 in a metal. Where both functionals give a crystal no moments and a gap of over 0.15 eV, and r²SCAN shows that the coarser mesh displaces its structure, that is corrected in the same way.", "caveats": ["Spin–orbit coupling, which is left out, may narrow or close this gap. In our tests on 257 tellurides, pooled over methods from PBE and r²SCAN to hybrids and G₀W₀, it took 0.2 eV off the gap in the median, and up to 0.6."]}, "structure": {"cell": {"a": 4.014, "c": 6.996}, "sites": [["Hf", "1a", 0, 0, 0], ["Te", "2d", "1/3", "2/3", 0.247]], "relaxed_in": "r²SCANh", "starting_structure": "a calculated one from the Materials Project", "before_relaxation": {"space_group": "P-3m1", "cell": {"a": 3.992, "c": 7.032}, "sites": [["Hf", "1a", 0, 0, 0], ["Te", "2d", "1/3", "2/3", 0.2473]]}}, "values": {"volume_Å3_per_atom": 32.54, "density_g_per_cm3": 7.38, "formation_energy_eV_per_atom": -1.046, "band_gap_eV": 0.32, "least_direct_gap_eV": 1.24, "magnetic_order": "none"}, "notes_on_the_results": {"notes": ["Relaxed HfTe₂: space group P-3m1, 3 atoms in the primitive cell, 32.54 Å³ per atom, 7.38 g/cm³", "Neighbours: Hf has 6 Te at 2.89 Å [HfTe₆ octahedron]. Te has 3 Hf at 2.89 Å.", "The strongest bonds, judged by their lengths, form layers, and the shortest contact between those is Te–Te at 4.23 Å.", "Formation energy: −1.046 eV per atom, from hcp Hf (space group P6_3/mmc) and trigonal Te (space group P3_121).", "Magnetism: no moments. No lower state with moments came from a search in r²SCAN.", "r²SCAN had relaxed the crystal to 32.53 Å³ per atom.", "Band gap (r²SCANh): 0.32 eV, indirect, from Γ to L. The least direct gap is 1.24 eV, at Γ. Spin–orbit coupling, which is left out, may narrow or close this gap. In our tests on 257 tellurides, pooled over methods from PBE and r²SCAN to hybrids and G₀W₀, it took 0.2 eV off the gap in the median, and up to 0.6. On this structure r²SCAN has no gap."]}, "run_times": {"this_calculation": ["r²SCAN single point, 6 runs (3 atoms): from 4 s (375 k-points, light settings) to 16 s (2,890 k-points) on 4 vCPUs (AMD EPYC), summing to 46 s.", "r²SCAN relaxation (3 atoms, 450 k-points, 8 steps): 16 s on 4 vCPUs (AMD EPYC).", "r²SCAN relaxation (3 atoms, 2,890 k-points, 4 steps): 13 s on 16 vCPUs (AMD EPYC).", "r²SCANh relaxation (3 atoms, 288 k-points, 4 steps): 32 s on 16 vCPUs (AMD EPYC).", "r²SCAN single point with band energies, 2 runs (3 atoms, 576 k-points): 4 s (bands at 26 k-points) and 7 s (bands at 274 k-points) on 4 vCPUs (AMD EPYC).", "r²SCAN single point with band energies (3 atoms, 576 k-points, bands at 915 k-points): 13 s on 16 vCPUs (Intel Xeon).", "r²SCANh single point (3 atoms, 196 k-points): 17 s on 16 vCPUs (Intel Xeon).", "r²SCANh single point with band energies (3 atoms, 196 k-points, bands at 2 k-points): 10 s on 16 vCPUs (AMD EPYC).", "Together these used 28 vCPU-minutes."]}}